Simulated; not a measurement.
{"material": "amorphous Ge₁₀Te₉₀ oxide", "nominal_atomic_percent": {"Ge": 3.33, "O": 66.67, "Te": 30.0}, "how_its_cells_were_made": "The learned potential PET-MAD-S 1.6 cooled 6 melts of about 100 atoms (starting temperature 2700 to 3300 K) at 60 to 72 K/ps, with its pressure corrected to DFT's, to 45% of their starting temperature, and then to 300 K in a few ps. VASP, in r²SCAN+rVV10 without spin, then relaxed each glass's atoms and volume at 0 K. Springs kept the hot anions from pairing. So fast a quench leaves more disorder than a real glass has, and the composition may really crystallise or unmix.", "cell": "Number 3 of 6. One cell's values scatter about the glass's.", "atoms_in_the_cell": {"Ge": 3, "O": 66, "Te": 30}, "structure": {"method": "A learned potential's quench, last relaxed in r²SCAN+rVV10 by our DFT code.", "cubic_cell_side_angstrom": 11.519, "positions_angstrom": {"Ge": [[2.53, 9.92, 3.01], [11.02, 4.78, 6.91], [0.92, 6.01, 10.5]], "O": [[7.93, 6.85, 8.38], [6.91, 2.64, 3.15], [3.16, 2.08, 7.66], [6.16, 0.83, 0.51], [4.5, 3.53, 9.65], [11.47, 4.82, 0.21], [7.41, 5.26, 4.08], [8.31, 9.78, 5.22], [3.96, 8.29, 7.15], [9.22, 4.1, 2.13], [9.52, 4.84, 7.79], [11.16, 11.16, 0.78], [6.53, 8.84, 3.61], [11.25, 1.82, 5.39], [4.94, 1.73, 5.06], [8.57, 7.06, 6.06], [3.98, 8.12, 0.27], [11.34, 9.1, 9.42], [10.24, 1.29, 2.77], [10.15, 2.05, 0.05], [5.2, 0.86, 9.25], [6.65, 11.39, 2.97], [10.17, 0.05, 9.5], [11.04, 6.13, 2.61], [4.17, 4.83, 0.51], [1.67, 9.2, 4.4], [9.12, 7.71, 10.37], [6.85, 4.65, 8.76], [10.7, 8.49, 5.43], [7.6, 0.77, 5.29], [1.36, 1.12, 11.1], [1.47, 7.11, 0.22], [0.38, 3.47, 7.67], [8.36, 10.6, 1.12], [3.24, 5.79, 4.83], [1.54, 0.06, 2.9], [11.03, 6.22, 9.55], [8.64, 2.39, 9.11], [1.12, 9.72, 6.95], [3.27, 1.77, 1.63], [5.59, 7.44, 9.14], [2.2, 0.64, 5.47], [2.05, 7.16, 9.14], [3.86, 8.64, 2.98], [10.14, 9.64, 3.07], [2.07, 4.66, 10.24], [8.66, 9.38, 8.37], [0.43, 6.25, 6.88], [5.84, 10.01, 8.38], [3.35, 10.75, 0.51], [1.58, 9.18, 1.66], [6.88, 8.84, 10.91], [4.9, 4.47, 3.04], [2.95, 11.03, 8.9], [6.33, 2.33, 7.44], [2.13, 4.68, 2.4], [2.07, 3.45, 5.63], [7.64, 11.37, 9.98], [0.18, 3.44, 3.22], [10.51, 10.93, 7.15], [8.9, 4.44, 10.97], [5.83, 6.93, 1.82], [5.85, 6.22, 6.72], [3.87, 11.09, 3.56], [10.64, 4.59, 5.18], [3.1, 5.4, 7.52]], "Te": [[3.89, 5.2, 10.14], [3.74, 4.46, 5.98], [0.75, 5.21, 3.72], [0.3, 10.79, 8.58], [4.1, 0.36, 7.74], [3.24, 1.03, 11.43], [8.72, 11.25, 8.28], [9.88, 5.47, 1.03], [10.04, 3.27, 10.02], [1.32, 1.94, 6.74], [0.25, 10.14, 5.29], [9.03, 8.07, 4.55], [0.08, 1.46, 1.21], [2.16, 7.17, 7.26], [10.02, 7.8, 8.67], [10.03, 9.71, 1.24], [2.32, 8.92, 11.44], [6.63, 2.39, 5.29], [3.75, 5.73, 2.19], [5.78, 8.13, 7.35], [7.6, 0.86, 1.62], [5.41, 8.74, 1.88], [5.97, 10.55, 10.21], [6.51, 2.82, 9.25], [6.88, 4.49, 2.54], [10.15, 2.7, 4.13], [2.92, 1.23, 3.64], [6.59, 10.51, 4.66], [7.21, 7.09, 10.24], [7.65, 5.4, 7.02]]}}, "density": {"method": "The volume that VASP's r²SCAN+rVV10 gave after the learned potential's quench.", "known_error": "It was 4% from the measured density (root mean square) in 45 oxide glasses and dense films.", "g_per_cm3": 5.54}, "thermal_conductivity": {"method": "Calculated by the harmonic theory of Allen and Feldman, in r²SCAN+rVV10 without spin, by our plane-wave PAW DFT code. That relaxed the cell's atoms again at its volume, to 0.003 eV/Å, and found its force constants by perturbation theory, at 500 eV and Γ. They were interpolated to 4×4×4 wavevectors, with the long-ranged forces of the Born charges. A mode's diffusivity sums its couplings to the others by the heat flux, and we gave that sum's delta function a Gaussian's standard deviation of 0.93 meV, which is four spacings of the lower half of the modes. The modes have Bose–Einstein statistics, and the structure is frozen at every temperature. Anharmonicity, the long free paths of sound waves, any electrons' heat and a film's interfaces are left out.", "known_error": "It usually reads low, and it failed its check on films. For about 55 bulk oxide glasses at room temperature, it gave a median 0.8 of the measured value, and 0.65 to 1.1 for eight in ten. About a quarter of those were measured as diffusivities, which we multiplied by our own heat capacities. For 19 oxide and nitride films the median was 0.8 too, but that range was 0.5 to 1.6, and it predicted the changes between one laboratory's films no better than assuming none. In–Zn and In–Ga–Zn oxides read 0.45 to 0.75, and no oxide of Hf or Zr could be checked. Other temperatures are nearly unchecked, and the cold values can be much lower still, as Si₃N₄'s was at 100 K.", "at_300_k_w_per_m_k": 0.493, "along_x_y_and_z_at_300_k_w_per_m_k": [0.555, 0.452, 0.471], "by_temperature_w_per_m_k": {"100 K": 0.286, "150 K": 0.365, "200 K": 0.421, "250 K": 0.462, "300 K": 0.493, "400 K": 0.532, "500 K": 0.554, "600 K": 0.568}}, "dielectric_response": {"method": "Perturbation theory in r²SCAN+rVV10 by our DFT code, on a shifted 2×2×2 mesh, with the ions' part from the harmonic modes at Γ. One soft mode can dominate that part in a cell.", "known_error": "These weren't themselves checked against measurements. In 356 oxide cells both constants were a median 2% above those of a method in VASP, whose static constant erred by about 25% against measured oxides. That one was 1.6 to 1.8 times too high for five of nine films with much La or Zr, and only 0.4 to 0.6 of the four highest measured constants, those of Nb₂O₅, SrTa₂O₆, LaLuO₃ and a bismuth borate.", "electronic_dielectric_constant": 4.56, "static_dielectric_constant": 23.0, "mean_born_charges_e": {"Ge": 4.02, "O": -2.17, "Te": 4.38}}, "run_times": ["r²SCAN+rVV10 relaxation, perturbation theory with a field and Allen–Feldman sums in our DFT code (99 atoms): 843 s on 16 vCPUs (AMD EPYC)."]}